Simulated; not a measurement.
{"formula": "Hf2Ni9Ga", "space_group": "P4/mmm", "property": "plasma frequency and Fermi velocity", "method": {"name": "r²SCAN", "program": "The DFT code and BoltzTraP2 26.3.1", "known_error": "In our tests on 28 metals, its plasma frequencies missed the measured ones by 13% in the median and were mostly too high, most of all in the magnets Fe and FeSn, at 1.7 and 2.6 times the measured."}, "notes": ["BoltzTraP2 interpolated the bands from 889 irreducible k-points. The sums over the Fermi surface are at 300 K, without spin–orbit coupling. The plasma frequency is Drude's, unscreened. All electrons are taken to have one mean free path λ, which isn't calculated. Correlations that make electrons heavier are left out.", "These are the figures of the magnetic order that is given, and can change much with that order.", "The remaining notes are on the crystal's structure and ground state.", "r²SCAN can give a metal moments that are too large, or that the real one lacks, and can choose the wrong order."], "caution": "The crystal's structure or ground state is in some doubt; see the notes after the results.", "values": {"plasma_frequency_eV": 2.28, "rms_fermi_velocity_1e5_m_per_s": 2.43, "resistivity_times_mean_free_path_1e-16_ohm_m2": 32.9, "lowest_plasma_frequency_eV": 2.04, "highest_plasma_frequency_eV": 2.4, "resistivity_times_mean_free_path_along_best_axis_1e-16_ohm_m2": 29.2, "resistivity_times_mean_free_path_along_worst_axis_1e-16_ohm_m2": 44.0, "spin_polarisation_of_current_percent": 10}, "structure": {"cell": {"a": 3.661, "c": 10.805}, "sites": [["Hf", "2g", 0, 0, 0.3265], ["Ni", "1c", 0.5, 0.5, 0], ["Ni", "2e", 0, 0.5, 0.5], ["Ni", "2h", 0.5, 0.5, 0.3275], ["Ni", "4i", 0, 0.5, 0.1552], ["Ga", "1a", 0, 0, 0]], "relaxed_in": "r²SCAN", "starting_structure": "a calculated one from the Alexandria database"}, "ground_state": {"method": "r²SCAN", "program": "dft", "energy_above_hull_meV_per_atom": 10, "magnetic_order": "ferromagnetic", "kind_of_order_is_decided_in_this_method": false}, "notes_on_the_results": {"notes": ["The plasma frequency is 2.40 eV in the ab plane and 2.04 along c, with a root mean square of 2.28.", "The resistivity times λ is 29.2 × 10⁻¹⁶ Ω m² in the ab plane and 44.0 along c, with a harmonic mean of 32.9.", "The mean plasma frequency is 1.69 eV for the majority spin and 1.53 eV for the minority spin, which add in squares. In these sums the two spins have 0.04 and 0.36 states per eV and atom, with root-mean-square velocities of 5.47 and 1.72 × 10⁵ m/s. With one relaxation time, the current's spin polarisation is 10%, in favour of the majority spin.", "The remaining notes are on the crystal's structure and ground state.", "The magnetic order is undecided, since the lowest states are too close to rank with confidence."]}, "run_times": {"this_property": ["r²SCAN single point with band energies, 9 runs (12 atoms, 784 k-points, spin-polarised): from 17 s (bands at 140 k-points) to 2.1 min (bands at 355 k-points) on 16 vCPUs, summing to 8.7 min.", "BoltzTraP2, band interpolation and Boltzmann transport, 4 runs (12 atoms): from 7 s (19 bands, 60 irreducible k-points) to 17 s (20 bands, 889 irreducible k-points) on 4 vCPUs (AMD EPYC), summing to 39 s.", "Together these used 2.4 vCPU-hours."]}}